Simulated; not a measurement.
{"series": "Responses to fields and strains: Hf0.5Zr0.5O2 with n uncompensated anion vacancies, in a cell of 32 formula units, as a (111) film at +2% strain", "what_changes": "the number n", "about": "These values are gathered from the members' own records, and the series may have further members that aren't given here. A pair of members is compared in the methods that have both. The methods disagree on it if two put it in opposite orders, each by more than any stated margin, and it's otherwise too close to tell if one is within that margin. Signs are counted likewise. A percentage is null where the mean size is within the margin. Agreement between methods doesn't show that they're right.", "quantities": [{"quantity": "the polar phase's static permittivity normal to the film", "methods_and_checks": ["DFT, for one domain at 0 K, from structures that the learned potential PET-MAD proposed. Each functional has its own relaxations. Against measurements, the static permittivity of stress-free cells in r²SCAN+rVV10 had errors of −31 to +145% (8 values) in HfO2 and its alloys and −11 to +27% (6 values) in ZrO2 and its alloys."], "members": [{"member": "n = 0 (Hf16Zr16O64)", "r²SCAN+rVV10": 23.8, "r²SCAN": 24.7, "PBEsol": 25.2, "LDA": 23.6}, {"member": "n = 1 (Hf16Zr16O63)", "r²SCAN+rVV10": 24.0, "r²SCAN": 24.9, "PBEsol": 25.3, "LDA": 23.8}, {"member": "n = 2 (Hf16Zr16O62)", "r²SCAN+rVV10": 23.6, "r²SCAN": 24.5, "PBEsol": 24.9, "LDA": 23.4}], "agreement": {"margin": 0.2, "all methods": {"on_each_member's_sign": {"agree": 3, "disagree": 0}, "on_each_pair's_order": {"agree": 1, "disagree": 0, "too_close_to_tell": 2}}, "r²SCAN against r²SCAN+rVV10": {"on_each_member's_sign": {"agree": 3, "disagree": 0}, "on_each_pair's_order": {"agree": 1, "disagree": 0, "too_close_to_tell": 2}, "mean_difference": 0.9, "mean_absolute_difference_as_percent_of_the_mean_size": 3.8, "mean_absolute_difference_in_changes_between_members_as_percent_of_their_mean_size": 0.0}, "PBEsol against r²SCAN+rVV10": {"on_each_member's_sign": {"agree": 3, "disagree": 0}, "on_each_pair's_order": {"agree": 1, "disagree": 0, "too_close_to_tell": 2}, "mean_difference": 1.33, "mean_absolute_difference_as_percent_of_the_mean_size": 5.6, "mean_absolute_difference_in_changes_between_members_as_percent_of_their_mean_size": 25.0}, "LDA against r²SCAN+rVV10": {"on_each_member's_sign": {"agree": 3, "disagree": 0}, "on_each_pair's_order": {"agree": 1, "disagree": 0, "too_close_to_tell": 2}, "mean_difference": -0.2, "mean_absolute_difference_as_percent_of_the_mean_size": 0.8, "mean_absolute_difference_in_changes_between_members_as_percent_of_their_mean_size": 0.0}}}, {"quantity": "the polar phase's e33, in C/m²", "methods_and_checks": ["DFT, for one domain at 0 K, from structures that the learned potential PET-MAD proposed. Each functional has its own relaxations. Signs are for an axis along the polarisation, as counted from the fluorite structure. This quantity wasn't checked against measurements in HfO2 or ZrO2."], "members": [{"member": "n = 0 (Hf16Zr16O64)", "r²SCAN+rVV10": -1.49, "r²SCAN": -1.49, "PBEsol": -1.42, "LDA": -1.47}, {"member": "n = 1 (Hf16Zr16O63)", "r²SCAN+rVV10": -1.61, "r²SCAN": -1.59, "PBEsol": -1.54, "LDA": -1.61}, {"member": "n = 2 (Hf16Zr16O62)", "r²SCAN+rVV10": -1.75, "r²SCAN": -1.7, "PBEsol": -1.68, "LDA": -1.76}], "agreement": {"margin": 0.015, "all methods": {"on_each_member's_sign": {"agree": 3, "disagree": 0}, "on_each_pair's_order": {"agree": 3, "disagree": 0}}, "r²SCAN against r²SCAN+rVV10": {"on_each_member's_sign": {"agree": 3, "disagree": 0}, "on_each_pair's_order": {"agree": 3, "disagree": 0}, "mean_difference": 0.0233, "mean_absolute_difference_as_percent_of_the_mean_size": 1.4, "mean_absolute_difference_in_changes_between_members_as_percent_of_their_mean_size": 19.2}, "PBEsol against r²SCAN+rVV10": {"on_each_member's_sign": {"agree": 3, "disagree": 0}, "on_each_pair's_order": {"agree": 3, "disagree": 0}, "mean_difference": 0.07, "mean_absolute_difference_as_percent_of_the_mean_size": 4.3, "mean_absolute_difference_in_changes_between_members_as_percent_of_their_mean_size": 0.0}, "LDA against r²SCAN+rVV10": {"on_each_member's_sign": {"agree": 3, "disagree": 0}, "on_each_pair's_order": {"agree": 3, "disagree": 0}, "mean_difference": 0.00333, "mean_absolute_difference_as_percent_of_the_mean_size": 0.6, "mean_absolute_difference_in_changes_between_members_as_percent_of_their_mean_size": 11.5}}}, {"quantity": "the polar phase's d33 with its plane clamped, in pm/V", "methods_and_checks": ["DFT, for one domain at 0 K, from structures that the learned potential PET-MAD proposed. Each functional has its own relaxations. Signs are for an axis along the polarisation, as counted from the fluorite structure. This quantity wasn't checked against measurements in HfO2 or ZrO2."], "members": [{"member": "n = 0 (Hf16Zr16O64)", "r²SCAN+rVV10": -1.32, "r²SCAN": -1.55, "PBEsol": -1.1, "LDA": -0.76}, {"member": "n = 1 (Hf16Zr16O63)", "r²SCAN+rVV10": -1.39, "r²SCAN": -1.57, "PBEsol": -1.12, "LDA": -0.81}, {"member": "n = 2 (Hf16Zr16O62)", "r²SCAN+rVV10": -1.68, "r²SCAN": -1.83, "PBEsol": -1.44, "LDA": -1.19}], "agreement": {"margin": 0.05, "all methods": {"on_each_member's_sign": {"agree": 3, "disagree": 0}, "on_each_pair's_order": {"agree": 2, "disagree": 0, "too_close_to_tell": 1}}, "r²SCAN against r²SCAN+rVV10": {"on_each_member's_sign": {"agree": 3, "disagree": 0}, "on_each_pair's_order": {"agree": 2, "disagree": 0, "too_close_to_tell": 1}, "mean_difference": -0.187, "mean_absolute_difference_as_percent_of_the_mean_size": 12.8, "mean_absolute_difference_in_changes_between_members_as_percent_of_their_mean_size": 22.2}, "PBEsol against r²SCAN+rVV10": {"on_each_member's_sign": {"agree": 3, "disagree": 0}, "on_each_pair's_order": {"agree": 2, "disagree": 0, "too_close_to_tell": 1}, "mean_difference": 0.243, "mean_absolute_difference_as_percent_of_the_mean_size": 16.6, "mean_absolute_difference_in_changes_between_members_as_percent_of_their_mean_size": 13.9}, "LDA against r²SCAN+rVV10": {"on_each_member's_sign": {"agree": 3, "disagree": 0}, "on_each_pair's_order": {"agree": 2, "disagree": 0, "too_close_to_tell": 1}, "mean_difference": 0.543, "mean_absolute_difference_as_percent_of_the_mean_size": 37.1, "mean_absolute_difference_in_changes_between_members_as_percent_of_their_mean_size": 25.0}}}, {"quantity": "the monoclinic phase's static permittivity normal to the film, with its long axis (when stress-free) at about 55° to the film's normal, its twofold axis at about 55° to the film's normal and the normal within its obtuse angle", "methods_and_checks": ["DFT, for one domain at 0 K, from structures that the learned potential PET-MAD proposed. Each functional has its own relaxations. Against measurements, the static permittivity of stress-free cells in r²SCAN+rVV10 had errors of −31 to +145% (8 values) in HfO2 and its alloys and −11 to +27% (6 values) in ZrO2 and its alloys."], "members": [{"member": "n = 0 (Hf16Zr16O64)", "r²SCAN+rVV10": 20.5, "r²SCAN": 20.9, "PBEsol": 21.3, "LDA": 20.2}, {"member": "n = 1 (Hf16Zr16O63)", "r²SCAN+rVV10": 20.5, "r²SCAN": 20.9, "PBEsol": 21.4, "LDA": 20.3}, {"member": "n = 2 (Hf16Zr16O62)", "r²SCAN+rVV10": 20.7, "r²SCAN": 21.1, "PBEsol": 21.6, "LDA": 20.6}], "agreement": {"margin": 0.2, "all methods": {"on_each_member's_sign": {"agree": 3, "disagree": 0}, "on_each_pair's_order": {"agree": 0, "disagree": 0, "too_close_to_tell": 3}}, "r²SCAN against r²SCAN+rVV10": {"on_each_member's_sign": {"agree": 3, "disagree": 0}, "on_each_pair's_order": {"agree": 0, "disagree": 0, "too_close_to_tell": 3}, "mean_difference": 0.4, "mean_absolute_difference_as_percent_of_the_mean_size": 1.9, "mean_absolute_difference_in_changes_between_members_as_percent_of_their_mean_size": null}, "PBEsol against r²SCAN+rVV10": {"on_each_member's_sign": {"agree": 3, "disagree": 0}, "on_each_pair's_order": {"agree": 0, "disagree": 0, "too_close_to_tell": 3}, "mean_difference": 0.867, "mean_absolute_difference_as_percent_of_the_mean_size": 4.2, "mean_absolute_difference_in_changes_between_members_as_percent_of_their_mean_size": null}, "LDA against r²SCAN+rVV10": {"on_each_member's_sign": {"agree": 3, "disagree": 0}, "on_each_pair's_order": {"agree": 0, "disagree": 0, "too_close_to_tell": 3}, "mean_difference": -0.2, "mean_absolute_difference_as_percent_of_the_mean_size": 1.0, "mean_absolute_difference_in_changes_between_members_as_percent_of_their_mean_size": null}}}, {"quantity": "the tetragonal phase's static permittivity normal to the film, with its fourfold axis at about 55° to the film's normal", "methods_and_checks": ["DFT, for one domain at 0 K, from structures that the learned potential PET-MAD proposed. Each functional has its own relaxations. Against measurements, the static permittivity of stress-free cells in r²SCAN+rVV10 had errors of −31 to +145% (8 values) in HfO2 and its alloys and −11 to +27% (6 values) in ZrO2 and its alloys."], "members": [{"member": "n = 1 (Hf16Zr16O63)", "note": "In every method the tetragonal cell has distorted with the cell's own period, and only 29 to 46% of the Hf and Zr that could have eight bonds keep them. That can halve its permittivity.", "r²SCAN+rVV10": 30.1, "r²SCAN": 30.2, "PBEsol": 30.0, "LDA": 29.1}, {"member": "n = 2 (Hf16Zr16O62)", "note": "In every method the tetragonal cell has distorted with the cell's own period, and only 29 to 46% of the Hf and Zr that could have eight bonds keep them. That can halve its permittivity. The tetragonal phase's atoms moved further after its cell was relaxed, which leaves a stress of 0.4 GPa in PBEsol.", "r²SCAN+rVV10": 35.6, "r²SCAN": 31.8, "PBEsol": 30.0, "LDA": 36.0}], "agreement": {"margin": 0.3, "all methods": {"on_each_member's_sign": {"agree": 2, "disagree": 0}, "on_each_pair's_order": {"agree": 0, "disagree": 0, "too_close_to_tell": 1}}, "r²SCAN against r²SCAN+rVV10": {"on_each_member's_sign": {"agree": 2, "disagree": 0}, "on_each_pair's_order": {"agree": 1, "disagree": 0}, "mean_difference": -1.85, "mean_absolute_difference_as_percent_of_the_mean_size": 5.9, "mean_absolute_difference_in_changes_between_members_as_percent_of_their_mean_size": 70.9}, "PBEsol against r²SCAN+rVV10": {"on_each_member's_sign": {"agree": 2, "disagree": 0}, "on_each_pair's_order": {"agree": 0, "disagree": 0, "too_close_to_tell": 1}, "mean_difference": -2.85, "mean_absolute_difference_as_percent_of_the_mean_size": 8.7, "mean_absolute_difference_in_changes_between_members_as_percent_of_their_mean_size": 100.0}, "LDA against r²SCAN+rVV10": {"on_each_member's_sign": {"agree": 2, "disagree": 0}, "on_each_pair's_order": {"agree": 1, "disagree": 0}, "mean_difference": -0.3, "mean_absolute_difference_as_percent_of_the_mean_size": 2.1, "mean_absolute_difference_in_changes_between_members_as_percent_of_their_mean_size": 25.5}}}]}